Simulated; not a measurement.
{"formula": "Sc3PTe2", "space_group": "C2/c", "property": "optical response and colour of a metal", "method": {"name": "r²SCAN", "program": "dft", "known_error": "In our tests on 21 metals, its reflectance near 633 nm missed the measured one by 4 percentage points in the median, but by 19 to 28 in copper, TiN and AuAl₂, and in an earlier test by 38 in VN."}, "notes": ["The spectrum is that of independent particles, without local fields or spin–orbit coupling. The free electrons' damping isn't calculated, but taken as 0.1 eV. The transitions between bands are smeared by 0.1 eV, and their lifetimes, which would smooth peaks and dips, are left out.", "A reflectance is a flat surface's at normal incidence, and the colour is that of its mirror reflection in daylight. They and ε are means over polarisations. The film is free-standing and has that mean ε, and the sunlight is AM1.5G. The sphere is far smaller than the wavelength, and a value for a range is a mean over photon energy. The dip is the lowest clear local minimum from 390 to 750 nm, and its place is only rough.", "The lowest plasmon is taken as the first energy at which ε₁ rises through zero with an ε₂ under 2, or under 5 if that zero is sharp. The strongest peak of energy loss can lie far higher. Over 8 eV ε₁ often grazes zero, so the plasmon can be many eV wide, and another zero could have counted. Its energy hasn't been tested against measurement."], "structure": {"cell": {"a": 7.109, "b": 12.028, "c": 6.916, "beta": 109.91}, "sites": [["Sc", "4c", 0.25, 0.25, 0], ["Sc", "8f", 0.1994, 0.0692, 0.4948], ["P", "4e", 0, 0.9095, 0.25], ["Te", "4e", 0, 0.2606, 0.25], ["Te", "4e", 0, 0.5795, 0.25]], "relaxed_in": "r²SCAN", "starting_structure": "a calculated one from the Alexandria database"}, "values": {"unscreened_plasma_energy_of_free_electrons_eV": 3.19, "least_unscreened_plasma_energy_over_polarisations_eV": 2.29, "polarisation_of_plasmon_and_onset": "in the direction in which the crystal conducts best", "lowest_plasmon_eV": 16.92, "interband_onset_eV": null, "reflectance_percent": {"450 nm": 32, "550 nm": 27, "633 nm": 23, "650 nm": 23}, "permittivity_at_633_nm": {"ε1": 4.9, "ε2": 4.7}, "dip_in_reflectance": {"wavelength_nm": 650, "reflectance_percent": 23}, "interband_ε2": {"0.5 eV": 23, "0.75 eV": 19, "1 eV": 12, "1.25 eV": 7.1, "1.5 eV": 6.2, "2 eV": 4.6, "3 eV": 8.4, "5 eV": 9.7}, "colour_CIELAB": {"L*": 59, "a*": -2, "b*": -7, "C*": 8}, "sunlight_absorbed_by_an_opaque_piece_percent": 61, "daylight_through_a_10_nm_film_percent": 56, "width_of_hyperbolic_range_eV": 0.0, "absorption_of_a_small_sphere_in_water_um2_per_um3": {"400 to 700 nm": 11, "700 to 1350 nm": 14}, "mean_interband_ε2_from_800_to_2500_nm": 13}, "ground_state": {"method": "r²SCAN", "program": "dft", "energy_above_hull_meV_per_atom": 71, "magnetic_order": "none"}, "notes_on_the_results": {"notes": ["The free electrons' plasma energy is 3.19 eV (3.9 at 30° from c, 3.1 along b and 2.3 at 10° from a). The plasmon is given for light polarised in the direction in which the crystal conducts best. That polarisation's ε₁ first rises through zero at 1.37 eV, but with an ε₂ of 5.2 that is too damped to count as a plasmon. The lowest zero that is sharp, or has little loss, is the plasmon at 16.92 eV.", "Up to 8 eV, the mean ε₂ of the transitions between bands has a local peak of 10 at 4.6 eV. For light polarised in the direction in which the crystal conducts best, the ε₂ of the transitions between bands is already over 1 at 0.3 eV, the lowest energy that is looked at, so no onset is given. A clear window, in which it stays under 1 just above the plasmon, is looked for only where the plasmon lies under 5 eV.", "At 633 nm, depending on the polarisation, the reflectance runs from 21 to 27%, a contrast of 7 points by the unrounded values.", "Between 0.5 and 5 eV, a small sphere of it in water absorbs with its most prominent peak at 1.28 eV, where its cross-section for each volume is 19 μm² per μm³ and ε is −2.0 + 5.8i for the polarisation that absorbs most. By 5 eV that cross-section has risen further, to 47. The sphere's plasmon needs ε₁ near −3.5 and a small ε₂.", "From 5.04 eV to 6.71 eV, ε₁ is negative for one polarisation and positive for another, and that is the widest of several such stretches. But to count as hyperbolic it has to be larger in size than ε₂ in both, and no such range is 0.05 eV wide. Within that stretch it comes nearest at 5.64 eV, where ε is −0.69 + 7.0i at 9° from c and 0.61 + 7.3i nearly perpendicular to the bc plane.", "The remaining notes are on the crystal's structure and ground state.", "Another structure of this formula, one from Alexandria in space group C2/m, lies 35 meV per atom below the crystal."]}, "run_times": {"this_property": ["r²SCAN single point with independent-particle optics (12 atoms, 240 k-points, 179 bands, k·p interpolation between the k-points): 2.1 min on 16 vCPUs (Intel Xeon)."]}}